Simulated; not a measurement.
{"formula": "VIrZn2", "space_group": "F-43m", "property": "Mössbauer parameters", "of": {"nucleus": "193Ir"}, "method": {"name": "r²SCAN", "program": "dft", "known_error": "In our tests its isomer shifts missed 7 measured ones by 0.12 mm/s on average, of a range of 2.5, but none was in an alloy."}, "notes": ["The parameters are for atoms at rest. They are calculated with harder PAW data than usual. Velocities are for the γ ray of 73 keV.", "The isomer shift is against Ir metal, from the density at the nucleus by a straight line that is fitted to the measured shifts of 7 sites. So few sites make the known error itself unsure, and five of them are complex ions, which we calculated in salts of our own choice.", "The values leave out spin–orbit coupling.", "The remaining notes are on the crystal's structure and ground state.", "In an intermetallic compound, boride, carbide or silicide of a transition metal, the gap in r²SCAN can be too wide as well as too narrow."], "structure": {"cell": {"a": 6}, "sites": [["V", "4a", 0, 0, 0], ["Ir", "4c", 0.25, 0.25, 0.25], ["Zn", "4b", 0.5, 0.5, 0.5], ["Zn", "4d", 0.75, 0.75, 0.75]], "relaxed_in": "r²SCAN", "starting_structure": "a calculated one from the Open Quantum Materials Database"}, "values": {"sites": {"Ir": {"isomer_shift_mm_per_s": 1.01, "quadrupole_splitting_mm_per_s": 0}}}, "ground_state": {"method": "r²SCAN", "program": "dft", "energy_above_hull_meV_per_atom": 74, "magnetic_order": "none"}, "notes_on_the_results": {"notes": ["By Löwdin's projections, Ir's d orbitals hold 8.23 electrons. These counts move charge from anions to cations, so they compare only between sites with like neighbours, and to about 0.03 electron."]}, "run_times": {"this_property": ["r²SCAN single point with electric field gradients (4 atoms, 9×9×9 k-mesh, 800 eV cutoff): 18 s on 4 vCPUs (Intel Xeon).", "r²SCAN single point (4 atoms, 9×9×9 k-mesh): 6 s on 4 vCPUs (AMD EPYC).", "Together these used 96 vCPU-seconds."]}}